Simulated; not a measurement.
{"series": "Be on Ge's site in different crystals, at a charge of −2, as a scatterer of heat", "what_changes": "the host, in order of its own conductivity", "about": "These values are gathered from the members' own records, and the series may have further members that aren't given here. A pair of members is compared in the methods that have both. The methods disagree on it if two put it in opposite orders, each by more than any stated margin, and it's otherwise too close to tell if one is within that margin. Signs are counted likewise. A percentage is null where the mean size is within the margin. Agreement between methods doesn't show that they're right.", "quantities": [{"quantity": "the thermal resistivity that 1e20 defects per cm³ add at 300 K, in m K/kW", "methods_and_checks": ["Each value is from VASP's force constants in that method, our T-matrix for one defect, and phono3py's Boltzmann equation, with our own sum over the three lowest branches. HSE06 and PBEsol take part of their force constants from r²SCAN, so the three aren't independent. Scattering by free carriers is left out, and for dopants that give them the measured added resistivity is typically four times r²SCAN's. For other impurities r²SCAN's is typically off by a factor of 1.6, either way. Both missed our pass mark of 1.5. Defects nearly always lower the conductivity, so the tally of signs says little here."], "members": [{"member": "Ge", "r²SCAN": 5.07, "HSE06": 4.69, "PBEsol": 5.51}, {"member": "ordered SiGe", "r²SCAN": 4.69, "HSE06": 4.47, "PBEsol": 5.16}], "agreement": {"all methods": {"on_each_member's_sign": {"agree": 2, "disagree": 0}, "on_each_pair's_order": {"agree": 1, "disagree": 0}}, "HSE06 against r²SCAN": {"on_each_member's_sign": {"agree": 2, "disagree": 0}, "on_each_pair's_order": {"agree": 1, "disagree": 0}, "mean_difference": -0.3, "mean_absolute_difference_as_percent_of_the_mean_size": 6.1, "mean_absolute_difference_in_changes_between_members_as_percent_of_their_mean_size": 42.1}, "PBEsol against r²SCAN": {"on_each_member's_sign": {"agree": 2, "disagree": 0}, "on_each_pair's_order": {"agree": 1, "disagree": 0}, "mean_difference": 0.455, "mean_absolute_difference_as_percent_of_the_mean_size": 9.3, "mean_absolute_difference_in_changes_between_members_as_percent_of_their_mean_size": 7.9}}}, {"quantity": "the fall in the conductivity, as a mean over directions, at 300 K with 1e20 defects per cm³, in per cent", "methods_and_checks": ["Each value is from VASP's force constants in that method, our T-matrix for one defect, and phono3py's Boltzmann equation, with our own sum over the three lowest branches. HSE06 and PBEsol take part of their force constants from r²SCAN, so the three aren't independent. Scattering by free carriers is left out, and for dopants that give them the measured added resistivity is typically four times r²SCAN's. For other impurities r²SCAN's is typically off by a factor of 1.6, either way. Both missed our pass mark of 1.5. Defects nearly always lower the conductivity, so the tally of signs says little here."], "members": [{"member": "Ge", "r²SCAN": 22.7, "HSE06": 23.0, "PBEsol": 21.1}, {"member": "ordered SiGe", "r²SCAN": 37.5, "HSE06": 37.4, "PBEsol": 35.6}], "agreement": {"margin": 1.0, "all methods": {"on_each_member's_sign": {"agree": 2, "disagree": 0}, "on_each_pair's_order": {"agree": 1, "disagree": 0}}, "HSE06 against r²SCAN": {"on_each_member's_sign": {"agree": 2, "disagree": 0}, "on_each_pair's_order": {"agree": 1, "disagree": 0}, "mean_difference": 0.1, "mean_absolute_difference_as_percent_of_the_mean_size": 0.7, "mean_absolute_difference_in_changes_between_members_as_percent_of_their_mean_size": 2.7}, "PBEsol against r²SCAN": {"on_each_member's_sign": {"agree": 2, "disagree": 0}, "on_each_pair's_order": {"agree": 1, "disagree": 0}, "mean_difference": -1.75, "mean_absolute_difference_as_percent_of_the_mean_size": 5.8, "mean_absolute_difference_in_changes_between_members_as_percent_of_their_mean_size": 2.0}}}, {"quantity": "the guest's mean stiffness against being moved alone, as a change in per cent from that of the atom that it replaces", "methods_and_checks": ["Each value is from VASP's force constants in that method, our T-matrix for one defect, and phono3py's Boltzmann equation, with our own sum over the three lowest branches. HSE06 and PBEsol take part of their force constants from r²SCAN, so the three aren't independent. Scattering by free carriers is left out, and for dopants that give them the measured added resistivity is typically four times r²SCAN's. For other impurities r²SCAN's is typically off by a factor of 1.6, either way. Both missed our pass mark of 1.5."], "members": [{"member": "Ge", "r²SCAN": -27.0, "HSE06": -27.0, "PBEsol": -22.0}, {"member": "ordered SiGe", "r²SCAN": -24.0, "HSE06": -23.0, "PBEsol": -18.0}], "agreement": {"margin": 2.0, "all methods": {"on_each_member's_sign": {"agree": 2, "disagree": 0}, "on_each_pair's_order": {"agree": 1, "disagree": 0}}, "HSE06 against r²SCAN": {"on_each_member's_sign": {"agree": 2, "disagree": 0}, "on_each_pair's_order": {"agree": 1, "disagree": 0}, "mean_difference": 0.5, "mean_absolute_difference_as_percent_of_the_mean_size": 2.0, "mean_absolute_difference_in_changes_between_members_as_percent_of_their_mean_size": 33.3}, "PBEsol against r²SCAN": {"on_each_member's_sign": {"agree": 2, "disagree": 0}, "on_each_pair's_order": {"agree": 1, "disagree": 0}, "mean_difference": 5.5, "mean_absolute_difference_as_percent_of_the_mean_size": 21.6, "mean_absolute_difference_in_changes_between_members_as_percent_of_their_mean_size": 33.3}}}]}